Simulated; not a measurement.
{"formula": "NaSn2MoF8", "space_group": "P-1", "property": "Bader charges", "method": {"name": "r²SCAN+U (U = 2.7 eV on Mo), with Bader's analysis of the density", "program": "our DFT code", "known_error": "In our tests on over 100 crystals, our DFT code's and VASP's mean charges of an element differed by 0.01 e in the median, and by about 0.3 e at most, in perchlorates, where our DFT code's match a calculation with all the electrons."}, "notes": ["A Bader charge is not an oxidation state: in a salt it's usually smaller, and in an alloy it also counts how the atoms share the space.", "Our own script averages the atoms' charges, and gives any maximum of the density on a bond between two like atoms of a non-metal or metalloid to those atoms.", "The values leave out spin–orbit coupling.", "The remaining notes are on the crystal's structure and ground state.", "The gap in r²SCAN+U may be too narrow, but a U on Mo or W can also open a gap in a crystal that is really a metal.", "r²SCAN+U can choose the wrong magnetic order, or give one to a crystal that really has none."], "caution": "The crystal's structure or ground state is in some doubt; see the notes after the results.", "structure": {"cell": {"a": 5.556, "b": 5.395, "c": 7.889, "alpha": 68.1, "beta": 65.15, "gamma": 76.93}, "sites": [["Na", "1a", 0, 0, 0], ["Sn", "2i", 0.4298, 0.4737, 0.7996], ["Mo", "1b", 0, 0, 0.5], ["F", "2i", 0.3564, 0.1886, 0.3483], ["F", "2i", 0.0812, -0.1348, 0.752], ["F", "2i", 0.2281, 0.6612, 0.4381], ["F", "2i", 0.2986, 0.6651, 0.0489]], "relaxed_in": "r²SCAN+U (U = 2.7 eV on Mo)", "starting_structure": "a calculated one from the Alexandria database"}, "values": {"mean_charges_e": {"Na": 0.9, "Sn": 1.61, "Mo": 2.2, "F": -0.79}, "mean_basin_volumes_Å3": {"Na": 8.8, "Sn": 24.6, "Mo": 13.2, "F": 15.8}}, "ground_state": {"method": "r²SCAN+U", "program": "our DFT code", "energy_above_hull_meV_per_atom": 42, "magnetic_order": "ferromagnetic", "kind_of_order_is_decided_in_this_method": false}, "notes_on_the_results": {"notes": ["The remaining notes are on the crystal's structure and ground state.", "The crystal's relaxation moved far from the starting structure.", "The magnetic order is undecided, since the lowest states are too close to rank with confidence.", "The gap depends on the order: in r²SCAN+U and on the same k-points, another state, with opposed spins and no net moment, has a gap that is 0.12 eV wider."]}, "run_times": {"this_property": ["Our DFT code, r²SCAN+U single point with Bader charges (12 atoms, 216 k-points, spin-polarised): 43 s on 16 vCPUs (Intel Xeon)."]}}